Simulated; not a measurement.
{"formula": "Cu2GeS3", "space_group": "Cc", "property": "the elastic constants, and the bulk, shear and Young's moduli", "method": {"name": "small strains, starting from the crystal as relaxed in vdW-DF-cx", "program": "VASP 6.6.1", "run_in": "vdW-DF-cx", "as_run": ["VASP strained the relaxed crystal, in vdW-DF-cx."], "in_general": "The cell is strained slightly along each independent direction, its atoms are relaxed, and the elastic constants are read from the stresses, in the ground state's own method and magnetic order. The moduli are Hill's means for a dense polycrystal at 0 K. They say how a perfect crystal gives at first, and nothing of when it yields or breaks. Our DFT code, VASP or ABINIT gives the forces and stresses, and our own scripts fit the constants to them. Outside our DFT code they also relax the atoms, and they correct VASP's stress for its cutoff."}, "notes": ["VASP strained the relaxed crystal, in vdW-DF-cx."], "values": {"bulk_modulus_in_GPa": 81, "shear_modulus_in_GPa": 33, "Young's_modulus_in_GPa": 88}, "structure": {"cell": {"a": 6.409, "b": 11.184, "c": 6.443, "beta": 109.06}, "sites": [["Cu", "4a", 0, 0.0842, 0], ["Cu", "4a", 0.007, 0.2532, 0.5007], ["Ge", "4a", 0.0219, 0.4121, 0.0199], ["S", "4a", 0.3794, 0.083, 0.1326], ["S", "4a", 0.3823, 0.249, 0.6291], ["S", "4a", 0.3892, 0.4149, 0.1262]], "relaxed_in": "vdW-DF-cx", "starting_structure": "a calculated one from the Materials Project"}, "notes_on_the_results": {"notes": ["Elastic constants in GPa (atoms relaxed under strains of about 1%, x along a and y in the plane of a and b): C₁₁ = 139, C₁₂ = 58.3, C₁₃ = 49.8, C₂₂ = 140, C₂₃ = 51.3, C₃₃ = 137, C₄₄ = 27.3, C₅₅ = 28.1, C₆₆ = 38.2, C₁₅ = 12.7, C₂₅ = −12.2, C₃₅ = 0.9, C₄₆ = −11.0.", "A polycrystal, by Hill's mean: bulk modulus 81.5 GPa, shear modulus 33.2 GPa, Young's modulus 87.7 GPa, Poisson's ratio 0.32."]}, "run_times": {"this_calculation": ["The learned potential PET-OMat, finite-difference Hessian to precondition DFT's relaxation, 8 runs (12 atoms): 9 to 11 s each on 4 vCPUs (AMD EPYC), summing to 80 s.", "VASP, vdW-DF-cx relaxation in a fixed cell for the elastic constants, 8 runs (12 atoms, 9×9×9 k-mesh, 3 steps): 16 to 46 min each on 16 vCPUs, summing to 4.0 h.", "Together these used 65 vCPU-hours."]}}